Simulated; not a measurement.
{"formula": "Ag6InGa12", "space_group": "R-3m", "property": "orbital make-up of the electronic states", "method": {"name": "r²SCAN, with Löwdin's projections of the states", "program": "our DFT code", "known_error": "In our tests on 61 crystals, our DFT code and VASP agreed within 0.05 eV on a centre and 1 point on a share nine times in ten, but another choice of orbitals often changes a share by 10 to 60% of itself, and typically moves a centre by 0.1 eV, or by 0.3 for an early metal's d and 0.7 for a metal's p."}, "notes": ["Our DFT code projects the states on free atoms' orbitals, made orthogonal by Löwdin's method, and our own script averages over energy, so counts and shares are approximate.", "A shell's centre is the mean energy of the middle 80% of its filled states, over all its element's atoms, and its marks are the means around their 10% and 90% points. Its count includes its share of the bonds, so a formally empty shell has one too.", "Energies are from the Fermi level, and states are counted down to −12 eV, or −17 for In 5s, In 5p, Ga 4s and Ga 4p. A shell may have gaps between its marks, so its centre is a mean and needn't be a level. Weight in a distant band can pull a mark far out, and the centre too.", "Densities of states are of both spins, and are converged to about 5%, except beside narrow peaks and in dips. Those at the Fermi level are averaged over about 0.1 eV, so beside a steep edge they take in its tail.", "The rest of the states lies in shells that aren't named, such as most elements' outer s, or in no orbital, as between the atoms. Most metals' empty p shells aren't projected on, so their neighbours' counts and shares take in part of that weight.", "These states are calculated without spin–orbit coupling, which would split In 5p."], "values": {"filled_shells": {"Ag 4d": {"electrons_per_atom": 9.7, "centre_eV": -5.57, "lower_mark_eV": -6.7, "upper_mark_eV": -4.4}, "In 5s": {"electrons_per_atom": 1.0, "centre_eV": -5.71, "lower_mark_eV": -9.3, "upper_mark_eV": -2.3}, "In 5p": {"electrons_per_atom": 1.9, "centre_eV": -3.62, "lower_mark_eV": -8.6, "upper_mark_eV": -0.6}, "Ga 4s": {"electrons_per_atom": 1.2, "centre_eV": -6.1, "lower_mark_eV": -9.6, "upper_mark_eV": -1.5}, "Ga 4p": {"electrons_per_atom": 2.1, "centre_eV": -3.75, "lower_mark_eV": -8.3, "upper_mark_eV": -0.7}}, "states_at_the_fermi_level_per_eV_per_atom": 0.31, "mean_states_per_eV_per_atom_in_ranges_from_the_fermi_level": {"−1.5 to 0 eV": 0.34, "−0.3 to 0 eV": 0.27, "0 to 0.3 eV": 0.33, "0 to 1.5 eV": 0.35}, "shares_at_the_fermi_level_percent": {"Ga 4p": 60, "Ga 4s": 20, "Ag 4d": 7, "In 5p": 5, "In 5s": 1, "the rest": 7}, "states_at_the_fermi_level_per_eV_per_atom_of_its_element": {"Ag 4d": 0.068, "In 5s": 0.039, "In 5p": 0.29, "Ga 4s": 0.1, "Ga 4p": 0.3}}, "structure": {"cell": {"a": 12.443, "c": 8}, "sites": [["Ag", "18h", 0.1225, 0.8775, 0.5794], ["In", "3a", 0, 0, 0], ["Ga", "18g", 0.3745, 0, 0.5], ["Ga", "18h", 0.0909, 0.9091, 0.2471]], "relaxed_in": "r²SCAN", "starting_structure": "a calculated one from the Alexandria database"}, "ground_state": {"method": "r²SCAN", "program": "our DFT code", "energy_above_hull_meV_per_atom": 86, "magnetic_order": "none"}, "notes_on_the_results": {"notes": ["Within 1.5 eV of the Fermi level the density of states, per eV and atom and averaged over about 0.1 eV, is highest (0.43) at −1.00 eV. Within 1.5 eV of the Fermi level it is lowest (0.23) at −0.25 eV."]}, "run_times": {"this_property": ["Our DFT code, r²SCAN single point with density of states (19 atoms, 6×6×6 k-mesh, 10×10×10 k-mesh for the density of states): 98 s on 16 vCPUs (Intel Xeon)."]}}